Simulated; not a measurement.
{"series": "O between W(110) and Cu(111)", "what_changes": "its amount", "about": "These values are gathered from the members' own records, and the series may have further members that aren't given here. A pair of members is compared in the methods that have both. The methods disagree on it if two put it in opposite orders, each by more than any stated margin, and it's otherwise too close to tell if one is within that margin. Signs are counted likewise. A percentage is null where the mean size is within the margin. Agreement between methods doesn't show that they're right.", "quantities": [{"quantity": "the specific resistance at 300 K, in fΩ m²", "methods_and_checks": ["Landauer transmission at zero bias between perfect leads, by plane-wave DFT, with every method on one structure. The value is 1/G − (1/G₁ + 1/G₂)/2, where G₁ and G₂ are the ballistic conductances of the two leads alone. A join with foreign atoms is in the lowest form that was found with the conductors' faces free to rearrange, and not as a process would leave it. Leads of one conductor are aligned or twinned, so their clean join has no ordinary grain boundary and little or no resistance, whereas two conductors' has its own. Its values can differ twofold between nearly tied forms, or between repeats. This method missed its lab check. On sharp joins of 27 pairs of elemental metals, the main method differed from the resistances measured in cold, mostly sputtered multilayers by a factor of 1.8 on average, with 16 too high, and several off by over threefold. A magnet counted by a quarter of the sum of its two spins' resistances. Without the 4 pairs that mix most in those samples the mean factor was 1.6. Where two pairs' measurements differ by over 75%, it ordered them rightly 83% of the time. Through a layer of h-BN it was many orders of magnitude under the one measurement, whose transferred sheet may not have been in clean contact. We found no usable measurement for a conducting liner, a residue or a compound's join."], "members": [{"member": "about 3 O atoms per nm²", "note": "It has 3.0 per nm². 14:18 cells of W:Cu, with their closest rows 6° apart and strains of up to 1.3%. From the bottom up, the repeat's layers of atoms around the O are 14 W / 14 W / 3 O / 13 Cu / 18 Cu, with 2.2, 1.2, 0.9 and 2.0 Å between their mean heights. The plane there that the fewest bonds between the leads' atoms cross has 107% as many as in the lower crystal, counting a bond as fading from 2.82 to 3.15 Å. Other forms, in r²SCAN: 1.75 (0.01 J/m² higher) and 1.73 (0.02 J/m² higher).", "r²SCAN": 1.73, "PBEsol": 1.59, "LAK": 1.99, "PBEsol+SOC": 1.82}, {"member": "about 7.5 O atoms per nm²", "note": "It has 7.0 per nm². 14:18 cells of W:Cu, with their closest rows 6° apart and strains of up to 1.3%. From the bottom up, the repeat's layers of atoms around the O are 14 W / 14 W / 7 O / 15 Cu (over 0.6 Å) / 18 Cu, with 2.2, 1.2, 1.4 and 2.1 Å between their mean heights. The plane there that the fewest bonds between the leads' atoms cross has 77% as many as in the lower crystal, counting a bond as fading from 2.82 to 3.15 Å. Other forms, in r²SCAN: 1.86 (0.00 J/m² higher) and 1.79 (0.01 J/m² higher).", "r²SCAN": 1.81, "PBEsol": 1.67, "LAK": 1.99, "PBEsol+SOC": 1.9}, {"member": "about 15 O atoms per nm²", "note": "It has 15.1 per nm². 14:18 cells of W:Cu, with their closest rows 6° apart and strains of up to 1.3%. From the bottom up, the repeat's layers of atoms around the O are 14 W / 14 W / 1 O / 13 W / 14 O / 18 Cu / 18 Cu, with 2.3, 1.6, 0.6, 1.3, 2.1 and 2.0 Å between their mean heights. One plane there is crossed by no bond of under 3.15 Å between the leads' atoms. Other forms, in r²SCAN: 6.11 (0.01 J/m² higher) and 5.94 (0.02 J/m² higher).", "r²SCAN": 6.08, "PBEsol": 5.1, "LAK": 6.78, "PBEsol+SOC": 5.37}], "agreement": {"margin": 0.02, "all methods": {"on_each_member's_sign": {"agree": 3, "disagree": 0}, "on_each_pair's_order": {"agree": 2, "disagree": 0, "too_close_to_tell": 1}}, "PBEsol against r²SCAN": {"on_each_member's_sign": {"agree": 3, "disagree": 0}, "on_each_pair's_order": {"agree": 3, "disagree": 0}, "mean_difference": -0.42, "mean_absolute_difference_as_percent_of_the_mean_size": 13.1, "mean_absolute_difference_in_changes_between_members_as_percent_of_their_mean_size": 19.3}, "LAK against r²SCAN": {"on_each_member's_sign": {"agree": 3, "disagree": 0}, "on_each_pair's_order": {"agree": 2, "disagree": 0, "too_close_to_tell": 1}, "mean_difference": 0.38, "mean_absolute_difference_as_percent_of_the_mean_size": 11.9, "mean_absolute_difference_in_changes_between_members_as_percent_of_their_mean_size": 12.0}, "PBEsol+SOC against r²SCAN": {"on_each_member's_sign": {"agree": 3, "disagree": 0}, "on_each_pair's_order": {"agree": 3, "disagree": 0}, "mean_difference": -0.177, "mean_absolute_difference_as_percent_of_the_mean_size": 9.3, "mean_absolute_difference_in_changes_between_members_as_percent_of_their_mean_size": 18.4}}}, {"quantity": "the least work of separation that was found, with the foreign atoms free to take either face, in J/m²", "methods_and_checks": ["Plane-wave DFT, at 0 K, with the other methods as single points. A join with foreign atoms is in the lowest form that was found with the conductors' faces free to rearrange, and not as a process would leave it. Leads of one conductor are aligned or twinned, so their clean join has no ordinary grain boundary and little or no resistance, whereas two conductors' has its own. Its values can differ twofold between nearly tied forms, or between repeats. The work of separation is the least that was found for a cut at the join, with the foreign atoms free to take any place on either face, so a fast crack may need more. The leads' atoms only relax after each such move, though that can rebuild a face. None comes from or goes to the bulk on parting, so the faces keep any vacancies of the join. Works of adhesion missed our lab check, on 12 similar pairs, nearly all with Cu. Clean cells at 0 K differed from the measurements, most of which were made hot, by 99% of their size on average (10 too high)."], "members": [{"member": "about 3 O atoms per nm²", "note": "It has 3.0 per nm². 14:18 cells of W:Cu, with their closest rows 6° apart and strains of up to 1.3%. From the bottom up, the repeat's layers of atoms around the O are 14 W / 14 W / 3 O / 13 Cu / 18 Cu, with 2.2, 1.2, 0.9 and 2.0 Å between their mean heights. The plane there that the fewest bonds between the leads' atoms cross has 107% as many as in the lower crystal, counting a bond as fading from 2.82 to 3.15 Å.", "r²SCAN": 2.67, "PBEsol": 2.76, "RPBE": 1.84}, {"member": "about 7.5 O atoms per nm²", "note": "It has 7.0 per nm². 14:18 cells of W:Cu, with their closest rows 6° apart and strains of up to 1.3%. From the bottom up, the repeat's layers of atoms around the O are 14 W / 14 W / 7 O / 15 Cu (over 0.6 Å) / 18 Cu, with 2.2, 1.2, 1.4 and 2.1 Å between their mean heights. The plane there that the fewest bonds between the leads' atoms cross has 77% as many as in the lower crystal, counting a bond as fading from 2.82 to 3.15 Å.", "r²SCAN": 1.96, "PBEsol": 2.03, "RPBE": 1.21}, {"member": "about 15 O atoms per nm²", "note": "It has 15.1 per nm². 14:18 cells of W:Cu, with their closest rows 6° apart and strains of up to 1.3%. From the bottom up, the repeat's layers of atoms around the O are 14 W / 14 W / 1 O / 13 W / 14 O / 18 Cu / 18 Cu, with 2.3, 1.6, 0.6, 1.3, 2.1 and 2.0 Å between their mean heights. One plane there is crossed by no bond of under 3.15 Å between the leads' atoms. A small or negative work, as in RPBE, is unsure, since these methods have no long-range dispersion and only r²SCAN relaxed the gap.", "r²SCAN": 0.94, "PBEsol": 0.8, "RPBE": 0.13}], "agreement": {"margin": 0.05, "all methods": {"on_each_member's_sign": {"agree": 3, "disagree": 0}, "on_each_pair's_order": {"agree": 3, "disagree": 0}}, "PBEsol against r²SCAN": {"on_each_member's_sign": {"agree": 3, "disagree": 0}, "on_each_pair's_order": {"agree": 3, "disagree": 0}, "mean_difference": 0.00667, "mean_absolute_difference_as_percent_of_the_mean_size": 5.4, "mean_absolute_difference_in_changes_between_members_as_percent_of_their_mean_size": 13.3}, "RPBE against r²SCAN": {"on_each_member's_sign": {"agree": 3, "disagree": 0}, "on_each_pair's_order": {"agree": 3, "disagree": 0}, "mean_difference": -0.797, "mean_absolute_difference_as_percent_of_the_mean_size": 42.9, "mean_absolute_difference_in_changes_between_members_as_percent_of_their_mean_size": 4.6}}}]}